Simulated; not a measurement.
{"formula": "Rb3Zn2F8", "space_group": "R-3m", "property": "magnetic ground state among collinear orders", "method": {"name": "r²SCAN", "program": "dft", "known_error": "On oxides and halides that come out as metals without a U in our tests, it told rightly whether a magnet has a net moment or is an antiferromagnet in 25 of 44, and gave moments to 32 of 38 that have no magnetic order. Its competing phases and elements may have used any of our builds. Put on one zero, their energies agreed within 0.13 meV per atom in nine of ten, but about one magnetic run in fifty ended in another state."}, "notes": ["The moments are spins alone, and a site's is that within a sphere whose radius is about 0.4 of its atom's shortest bond.", "A label such as F1 counts that element's sites, in the structure's order.", "Without a U, r²SCAN can turn an insulating oxide or halide with moments into a metal.", "r²SCAN can give a metal moments that are too large, or that the real one lacks, and can choose the wrong order."], "caution": "Some of these results are doubtful; see the notes after them.", "values": {"magnetic_order": "ferromagnetic", "kind_of_order_is_decided_in_this_method": false, "net_moment_μB_per_formula_unit": 1.0, "magnetisation_T": 0.05, "site_moments_μB": {"Zn": 0.12, "F1": 0.06, "F2": 0.1}, "spin_polarisation_at_fermi_level_percent": -100, "whole_band_gap_of_the_insulating_spin_eV": 6.21, "list_of_orders": [{"order": "parallel spins", "energy_meV_per_magnetic_atom": 0}, {"order": "no moments", "energy_meV_per_magnetic_atom": 36}]}, "structure": {"cell": {"a": 5.945, "c": 22.708}, "sites": [["Rb", "3a", 0, 0, 0], ["Rb", "6c", 0, 0, 0.2025], ["Zn", "6c", 0, 0, 0.4046], ["F", "6c", 0, 0, 0.3229], ["F", "18h", 0.1675, 0.8325, 0.5647]], "relaxed_in": "r²SCAN", "starting_structure": "a calculated one from the Alexandria database"}, "ground_state": {"method": "r²SCAN", "program": "dft", "energy_above_hull_meV_per_atom": 114}, "notes_on_the_results": {"notes": ["By their coarse meshes of k-points, the list's energies can be several meV off.", "The polarisation is averaged over about 0.1 eV, and is negative since it favours the minority spin.", "The magnetic order is undecided, since a rougher run with opposed spins, which are slight within the atomic spheres, ended near or below parallel spins and wasn't followed up. The values are for the lowest of the other states.", "No state is clearly lower than this one, of those found from seven collinear starts. The list's distances and energies, per Zn, are from rougher runs with fewer k-points, on the structure relaxed from parallel spins. With the full k-points, and relaxed only where that promised a gain, the best other state lies 37 meV per Zn higher. One rougher run, whose opposed spins are slight within the atomic spheres, ended 0.4 meV per Zn above parallel spins, and isn't counted among the other states. So parallel spins may lead by less or not at all.", "It is a half-metal, with its gap in the majority spin."]}}